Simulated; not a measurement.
{"formula": "BiCuPdSe3", "space_group": "P2_12_12_1", "property": "point defect", "of": {"defect": "interstitial Bi"}, "method": {"name": "HSE06 supercell at one k-point, with the atoms held where r²SCAN left them after a search in PBEsol, and corrected for its size", "program": "VASP 6.6.1, with our DFT code for the band gap and the permittivities, our DFT code for the step to the valence-band top, and pydefect 0.10.1 for the correction", "known_error": "This sort of defect wasn't checked systematically, but donors' levels deeper than 0.1 eV were 0.3 eV from measured ones on average, and anion vacancies' 0.5 eV. Any check of this hybrid's levels against measurement, here or in the notes, used r²SCAN's step from the supercell's highest filled level to the valence-band top. None was repeated with the hybrid's own step, which is used here. That step is calculated in our DFT code, and is taken to be the same in VASP."}, "notes": ["Charges from +3 to +1 were calculated, in a supercell of 48 atoms whose images lie 9.5 Å apart. There, at one mean-value k-point, away from Γ, VASP relaxed 13 defect structures with PBEsol, and then, with r²SCAN, the best at each charge that the defect held. A relaxation stops, often at its first step in the second functional, once it is predicted to gain under 4 meV more in the first or 8 meV in the second, and that gain is counted. One that runs out of steps may have up to 50 meV left. The size correction (after Kumagai and Oba) uses a static permittivity of 29 to 35 by axis, from our DFT code's perturbation theory with r²SCAN. That functional gives this crystal a direct gap of only 0.53 eV, so the permittivity is a rough one, from a coarse k-mesh that avoids the points of high symmetry.", "Each charge's spin was chosen at a k-point that splits degenerate levels, and in PBEsol unless another came close there, so a higher one may be the true one. Only its likeliest places were calculated, so a lower one may have been missed. Only the nearest neighbours are listed, so longer bonds may be left out.", "The remaining notes are on the crystal's structure and ground state.", "r²SCAN puts Cu's and Ag's filled d levels too high, so such a compound's gap is typically 0.6 to 1.1 eV too narrow, and can close."], "caution": "The crystal's structure or ground state is in some doubt; see the notes after the results.", "values": {"host_band_gap_eV": 1.0, "stable_charges": null, "transition_levels": [{"charges": "+3/+2", "above_valence_band_eV": 0.38, "below_conduction_band_eV": 0.63}, {"charges": "+2/+1", "above_valence_band_eV": null, "below_conduction_band_eV": null}, {"charges": "+1/0", "above_valence_band_eV": null, "below_conduction_band_eV": null}]}, "structure": {"cell": {"a": 5.125, "b": 8.054, "c": 13.437}, "sites": [["Bi", "4a", 0.0879, 0.1216, 0.1326], ["Cu", "4a", 0.0301, 0.1147, 0.4393], ["Pd", "4a", 0.0068, 0.6342, 0.7503], ["Se", "4a", 0.2284, 0.1331, 0.9124], ["Se", "4a", 0.2331, 0.6331, 0.9142], ["Se", "4a", 0.2463, 0.3822, 0.7026]], "relaxed_in": "r²SCAN", "starting_structure": "a measured one from the Crystallography Open Database"}, "ground_state": {"method": "r²SCAN", "program": "our DFT code", "energy_above_hull_meV_per_atom": 0, "magnetic_order": "none"}, "notes_on_the_results": {"notes": ["VASP then ran HSE06 on three of the defect's structures and on the perfect cell, with the atoms held. Those are the states that were stable in r²SCAN or might become so, and the hybrid hasn't tested any other charge. The valence-band top is the perfect cell's highest level, moved by HSE06's own step from its k-point to the true top, and the gap of 1.0 eV is HSE06's by our DFT code. These values leave out spin–orbit coupling, which narrows the ground state's gap by 0.09 eV. The step from the perfect cell's highest filled level to the valence-band top is 0.14 eV, by two HSE06 runs in our DFT code on r²SCAN's structures: the perfect supercell at its one k-point, and the crystal's own cell on a k-mesh. Having only one k-point shifts that level, usually downwards through the exact exchange, and counting the step from it cancels that error.", "The study in r²SCAN has these doubts. At a charge of +1 the search missed a lower structure, that of the next charge, so its energy and levels aren't settled. That charge may be the lowest in mid-gap, so the energy there isn't settled. No charge more negative than +1 was calculated. The defect may rearrange again to take more carriers, so which of those are stable isn't known. The hybrid ran only on its structures, so a level beside a charge of +1 and 0 isn't settled here either.", "As the Fermi level rises through the gap, the defect's charge seems to go from +3 to +2, then +1, then 0. (+3/+2) lies 0.38 eV above the valence-band top and 0.63 eV below the conduction-band bottom. (+2/+1) isn't settled, and came out 0.47 eV above the valence-band top and 0.53 eV below the conduction-band bottom. (+1/0) is shallow: no supercell had that charge, and a hydrogen-like model with a calculated band mass of 0.39 free-electron masses binds it by under 0.01 eV. No negative state was found to be stable in the gap.", "Counting from the valence-band top, the study from r²SCAN's energies, in the same gap, has (+3/+1) at 0.58 eV; (+1/0) shallow, under 0.01 eV from the conduction-band bottom by a hydrogen-like model. Not all of that study's levels are settled.", "At a charge of +3, it has 1 Cu at 2.71 Å, 5 Se at 2.78 to 3.00 Å, 2 Bi at 3.14 to 3.44 Å and 1 Pd at 3.21 Å. At a charge of +2, with one unpaired electron and 47% of the atoms' spin on two Bi, one Pd and one Cu, it has 1 Cu at 2.75 Å, 5 Se at 2.79 to 3.22 Å, 1 Bi at 2.99 Å and 1 Pd at 3.13 Å, and one Bi atom has moved 0.9 Å away from it. At a charge of +1, it has 5 Se at 2.70 to 3.13 Å, 1 Bi at 3.04 Å, 1 Cu at 3.17 Å and 1 Pd at 3.24 Å, and one Cu atom has moved 1.6 Å off its site.", "This method can miss carriers that trap themselves on low-spin Co in its oxides, so it may miss one on Pd here, and a shallow level may in truth be deep. No run was made at a charge of 0, so a deeper state there isn't ruled out. No run was made at a negative charge, since the search stops where PBEsol shows no level of the defect's own for more electrons, so such a state isn't ruled out. The search stops at a charge of +3, though the defect has more electrons to lose. So a level may be missing where the Fermi level is low.", "The remaining notes are on the crystal's structure and ground state.", "The ground state's band edges weren't searched for again with spin–orbit coupling, so its gap with that may be too wide."]}, "run_times": {"this_property": ["Our DFT code, HSE06 single point with band energies (24 atoms, 30 k-points, bands at 9 k-points): 12 min on 32 vCPUs (AMD EPYC).", "Our DFT code, r²SCAN single point with band energies (24 atoms, 54 k-points, bands at 4 k-points): 23 s on 16 vCPUs (AMD EPYC).", "Our DFT code, r²SCAN DFPT permittivity and Born charges with their ground state (24 atoms, 30 k-points): 36 min on 16 vCPUs (AMD EPYC).", "Our DFT code, r²SCAN DFPT Γ-point phonons with their ground state (24 atoms, 30 k-points): 6.2 h on 16 vCPUs (AMD EPYC).", "pydefect, finite-size charge corrections, 19 runs: 2 to 3 s each on 4 vCPUs (AMD EPYC), summing to 45 s.", "Our DFT code, HSE06 single point of the perfect supercell for the step to the valence-band top (48 atoms, 1 k-point): 34 s on 16 vCPUs (Intel Xeon).", "Our DFT code, HSE06 single point with band edges for the step to the valence-band top (24 atoms, 30 k-points): 3.1 min on 16 vCPUs (Intel Xeon).", "Its runs, timed or not, include those on the perfect crystal, and the semilocal search for the defect's structures."]}}